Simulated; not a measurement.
{"material": "amorphous Zr₅₄Y₂₆Mg₁₁Nb₉ oxide", "family": "amorphous high-κ oxides", "design": {"base": "Zr", "second": "Y", "second_percent": 26, "third": "Nb", "third_percent": 9, "fourth": "Mg", "fourth_percent": 11, "nitrogen": 0}, "nominal_atomic_percent": {"Mg": 3.92, "Nb": 3.21, "O": 64.35, "Y": 9.27, "Zr": 19.25}, "method": "One cell of this glass, which learned potentials quenched from the melt and DFT then relaxed. One cell's values scatter about the glass's. Springs kept the hot anions from pairing. So fast a quench leaves more disorder than a real glass has, and the composition may really crystallise or unmix. VASP then calculated the cells in r²SCAN+rVV10 at one k-point, without spin. A cell counts as relaxed if no force is over 0.15 eV/Å. A learned potential proposes how the ions follow a strain or a field, and directions in which it slides are pinned. That can leave one cell's modulus a fifth too high. The moduli are Voigt's averages, an upper bound. Neighbours are counted within 1.32 times the cation's usual distance to its three nearest anions, and their means are over the cations. The mean bond length averages each kind of bond's median. The formation energy is from the elements' crystals and molecules, whose runs had their own cutoff and k-meshes, with no correction. The electrons' responses are plain r²SCAN's. The spectrum is of independent electrons on a finer mesh, with the empty bands raised by HSE06's shift. Tauc's line is fitted where α is 30,000 to 200,000 per cm, and no gap is given where it ends well below the cells' lowest transitions. The index is at 633 nm, from ε∞ in a finite field, with that spectrum's dispersion.", "check_against_measurements": {"summary": "Against measurements on dense films and bulk glasses of oxides and oxynitrides, this method's mean error, and its root-mean-square error in a change, were: density 1% low and 5% (45 cases); Young's modulus 18% low and 21% (29 cases); index 1% high and 3% (34 cases); dielectric constant κ 3% low and 37% (76 cases); Tauc gap 13% low and 23% (31 cases, and 1 with no value). Over amorphous materials of all sorts, they were 1% high and 2% for 50 bond lengths, and 1% high and 13% for 53 coordination numbers. No formation energy or thermal conductivity was compared.", "properties": {"density": {"bar": "met", "least_change_taken_as_resolved": "12%"}, "Young's modulus": {"bar": "missed, with an error in a change of 21% (23% among films), against a bar of 11% and 64% for predicting no change", "least_change_taken_as_resolved": "26%"}, "refractive index": {"bar": "missed, with an error in a change of 4.1% among films, against a bar of 3.5% and 19% for predicting no change", "least_change_taken_as_resolved": "7%"}, "dielectric constant κ": {"bar": "missed, with an error in a change of 37% (45% among films), against a bar of 15% and 90% for predicting no change", "least_change_taken_as_resolved": "57%"}, "Tauc gap": {"bar": "missed, with an error in a change of 23%, against a bar of 9% and 39% for predicting no change", "least_change_taken_as_resolved": "26%"}, "mean bond length": {"bar": "missed, with an error in a change of 2.7% among films, against a bar of 2% and 22% for predicting no change", "least_change_taken_as_resolved": "4%"}, "mean coordination number": {"bar": "missed, with an error in a change of 13% (15% among films), against a bar of 10% and 69% for predicting no change", "least_change_taken_as_resolved": "17%"}}}, "known_limit": "In the comparison with measurements, five of nine films with much La or Zr had a calculated κ of 1.6 to 1.8 times the measured one, though two of LaLuO₃ had a third too little. So a rise in κ that comes from adding either may not be real.", "atoms_in_the_cell": {"Mg": 4, "Nb": 3, "O": 63, "Y": 9, "Zr": 19}, "density_g_per_cm3": 5.151, "youngs_modulus_gpa": 133.018, "mean_coordination": 6.343, "mean_bond_length_angstrom": 2.163, "formation_energy_ev_per_atom": -3.593, "bulk_modulus_gpa": 105.598, "shear_modulus_gpa": 51.555, "failures": [], "structure_from_the_learned_potential": {"cubic_cell_side_angstrom": 10.832, "positions_angstrom": {"Mg": [[8.07, 6.351, 1.183], [7.157, 3.056, 2.018], [1.303, 5.991, 4.062], [10.102, 8.673, 9.766]], "Nb": [[4.681, 0.716, 0.641], [2.492, 4.073, 8.567], [10.123, 8.884, 2.869]], "O": [[4.53, 9.712, 6.136], [0.782, 5.198, 8.521], [6.991, 7.852, 0.538], [8.21, 4.517, 3.269], [7.354, 4.536, 0.685], [4.745, 5.051, 1.386], [10.749, 3.855, 0.815], [8.661, 2.112, 4.447], [2.877, 8.583, 8.12], [3.423, 2.435, 4.261], [6.039, 2.43, 3.493], [0.088, 8.955, 7.88], [1.4, 6.331, 1.674], [4.164, 1.434, 6.829], [2.701, 0.012, 4.642], [1.903, 0.193, 7.544], [8.318, 7.455, 2.877], [9.43, 5.777, 10.722], [4.888, 0.879, 9.297], [2.228, 4.465, 10.532], [8.387, 4.768, 5.887], [2.703, 2.579, 1.718], [5.896, 5.986, 9.395], [0.803, 1.89, 4.112], [8.753, 10.21, 2.212], [3.513, 7.401, 10.763], [5.373, 6.975, 6.867], [10.123, 1.968, 9.872], [10.709, 7.312, 3.791], [0.923, 7.518, 9.795], [4.34, 3.638, 8.952], [8.36, 7.854, 8.609], [5.26, 8.072, 3.966], [10.338, 8.425, 1.024], [9.461, 9.523, 4.76], [0.115, 2.268, 7.056], [8.896, 4.416, 8.447], [2.27, 7.025, 5.631], [8.628, 2.169, 1.207], [5.322, 2.534, 0.967], [6.086, 10.321, 0.584], [3.11, 8.362, 2.384], [3.128, 5.97, 8.045], [5.324, 9.096, 8.827], [0.387, 1.314, 1.594], [10.386, 6.763, 6.557], [10.693, 4.729, 4.45], [6.909, 2.995, 9.472], [0.352, 10.434, 10.222], [6.756, 1.691, 6.205], [6.728, 10.308, 4.334], [2.418, 3.942, 6.644], [7.897, 7.274, 5.75], [5.92, 4.114, 6.829], [2.926, 0.114, 0.272], [8.627, 10.219, 9.969], [0.943, 9.839, 2.745], [1.864, 2.351, 9.07], [4.339, 0.378, 2.495], [9.515, 0.048, 7.008], [5.477, 4.697, 4.327], [3.104, 5.315, 3.558], [7.419, 9.684, 6.765]], "Y": [[6.72, 9.09, 2.436], [10.382, 4.321, 6.809], [1.762, 9.019, 0.567], [4.044, 5.436, 5.834], [7.368, 5.842, 7.629], [10.104, 3.025, 3.047], [4.945, 0.8, 4.744], [3.102, 8.754, 4.506], [2.002, 1.818, 5.982]], "Zr": [[8.885, 3.702, 10.296], [7.017, 3.522, 5.032], [8.306, 0.363, 5.368], [9.56, 0.469, 0.591], [0.086, 0.621, 8.316], [4.324, 3.579, 2.926], [2.056, 0.947, 2.935], [9.035, 6.103, 4.356], [1.323, 2.542, 0.212], [9.271, 8.657, 6.757], [5.608, 4.309, 10.508], [3.813, 10.466, 7.935], [3.372, 6.511, 1.792], [4.336, 7.312, 8.931], [6.156, 8.495, 5.738], [1.288, 7.247, 7.642], [7.08, 9.001, 9.8], [0.574, 5.783, 10.763], [5.71, 2.342, 7.93]]}}, "structure_relaxed_by_dft": {"cubic_cell_side_angstrom": 10.809, "positions_angstrom": {"Mg": [[8.046, 6.313, 1.223], [7.148, 3.061, 2.007], [1.308, 5.957, 4.091], [10.072, 8.636, 9.753]], "Nb": [[4.658, 0.746, 0.626], [2.478, 4.053, 8.545], [10.066, 8.847, 2.863]], "O": [[4.506, 9.664, 6.094], [0.771, 5.174, 8.529], [6.965, 7.811, 0.564], [8.207, 4.537, 3.229], [7.331, 4.522, 0.668], [4.745, 5.067, 1.379], [10.755, 3.829, 0.796], [8.649, 2.117, 4.426], [2.862, 8.56, 8.099], [3.45, 2.475, 4.302], [6.03, 2.444, 3.472], [0.077, 8.936, 7.87], [1.496, 6.419, 1.615], [4.167, 1.408, 6.821], [2.705, 0.023, 4.621], [1.886, 0.167, 7.492], [8.3, 7.468, 2.893], [9.432, 5.762, 10.753], [4.784, 0.876, 9.335], [2.249, 4.413, 10.5], [8.374, 4.756, 5.874], [2.693, 2.616, 1.746], [5.896, 5.993, 9.377], [0.835, 1.871, 4.063], [8.718, 10.204, 2.215], [3.558, 7.421, 10.751], [5.355, 6.958, 6.854], [10.098, 1.945, 9.844], [10.704, 7.269, 3.753], [0.927, 7.494, 9.776], [4.333, 3.626, 8.916], [8.338, 7.811, 8.593], [5.224, 7.996, 3.921], [10.288, 8.418, 1.01], [9.455, 9.487, 4.753], [0.097, 2.241, 7.024], [8.885, 4.418, 8.442], [2.251, 7.0, 5.646], [8.608, 2.17, 1.196], [5.314, 2.536, 0.96], [6.039, 10.293, 0.563], [3.144, 8.475, 2.37], [3.121, 5.938, 8.047], [5.315, 9.098, 8.799], [0.37, 1.3, 1.587], [10.355, 6.737, 6.529], [10.679, 4.697, 4.449], [6.892, 2.968, 9.452], [0.357, 10.404, 10.198], [6.746, 1.683, 6.177], [6.712, 10.253, 4.333], [2.358, 3.945, 6.616], [7.874, 7.253, 5.732], [5.906, 4.092, 6.812], [2.812, 0.234, 0.432], [8.601, 10.169, 9.955], [0.911, 9.808, 2.745], [1.855, 2.313, 9.027], [4.367, 0.408, 2.505], [9.469, 0.04, 6.993], [5.489, 4.723, 4.314], [3.107, 5.344, 3.552], [7.385, 9.652, 6.745]], "Y": [[6.667, 9.091, 2.417], [10.367, 4.292, 6.793], [1.743, 8.984, 0.583], [4.034, 5.412, 5.821], [7.367, 5.834, 7.616], [10.11, 3.003, 3.027], [4.943, 0.809, 4.726], [3.069, 8.74, 4.518], [1.989, 1.811, 5.938]], "Zr": [[8.885, 3.69, 10.288], [7.005, 3.523, 5.01], [8.29, 0.369, 5.356], [9.537, 0.464, 0.587], [0.087, 0.603, 8.292], [4.298, 3.594, 2.926], [2.082, 0.892, 2.874], [9.032, 6.088, 4.352], [1.36, 2.482, 0.206], [9.235, 8.641, 6.744], [5.584, 4.315, 10.482], [3.79, 10.429, 7.898], [3.47, 6.601, 1.839], [4.333, 7.301, 8.897], [6.142, 8.457, 5.686], [1.266, 7.221, 7.639], [7.061, 8.949, 9.793], [0.607, 5.75, 10.755], [5.705, 2.34, 7.908]]}}, "run_times": ["melt and quench on the learned potential PET-MAD-S 1.6 (with VASP's single points, to correct its pressure), 6 runs (98 to 102 atoms): 4,869 to 6,818 s each on 4 vCPUs (AMD EPYC, Intel Xeon).", "r²SCAN+rVV10 relaxation in VASP, 6 runs (98 to 102 atoms): 230 to 1,681 s each on 16 vCPUs (AMD EPYC, Intel Xeon).", "r²SCAN response to a field in VASP, 4 runs (98 atoms): 1,162 to 2,359 s each on 16 vCPUs (AMD EPYC, Intel Xeon).", "r²SCAN+rVV10 force constants in VASP, 4 runs (98 atoms): 422 to 754 s each on 16 vCPUs (AMD EPYC, Intel Xeon).", "r²SCAN+rVV10 elastic constants in VASP, 6 runs (98 to 102 atoms): 835 to 1,465 s each on 16 vCPUs (AMD EPYC).", "HSE06 levels in VASP, 4 runs (98 atoms): 310 to 401 s each on 16 vCPUs (AMD EPYC).", "r²SCAN optical spectrum in VASP, 4 runs (98 atoms): 785 to 1,241 s each on 16 vCPUs (AMD EPYC)."]}